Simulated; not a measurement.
{"formula": "Cs3Cu2I5", "space_group": "Pnma", "property": "relaxed structure and ground state", "method": {"name": "r²SCAN+D4", "program": "dft", "in_general": "The crystal is relaxed with density functional theory in a plane-wave PAW code, using r²SCAN+D4, with spin. That is r²SCAN, a meta-GGA functional, with the D4 correction for dispersion forces. DFT starts from a learned potential's guess (PET-MAD or PET-OMat) where that lies near the starting structure, and from the starting structure too where the guess goes far. A few collinear magnetic orders are tried wherever a moment survives, and the relaxation keeps the starting symmetry unless such an order lowers it. All this is at 0 K, for perfectly ordered crystals, without zero-point energy, spin–orbit coupling or a Hubbard U. D4 adds an attraction between pairs of atoms, whose strength goes by their elements, their numbers of neighbours and their estimated charges, and a term for triples. For many elements the pairs' strength can change abruptly with the number of neighbours, which put steps of up to 40 meV per atom in the energies of their measured crystals as we scaled the cells. Such steps turned up with Be, Na, Mg, K, Ca, Cr, Mn, Fe, Co, Ni, Rb, Sr, Tc, Ru, Pd, In, Sn, Cs, Ba, Eu, Re, Os, Tl and Pb, though seldom with some of them. Smaller ones, of up to about 7 meV per atom, also turned up with some of the other elements, most often Mo and W.", "caveats": ["r²SCAN binds monovalent Cu in halides too weakly against divalent Cu and the metal, by 0.3 to 0.5 eV for each Cu atom in our tests against measurement. So it makes the real CuCl, CuBr and CuI unstable, and halides with less Cu too stable.", "Spin–orbit coupling, which is left out, may narrow this gap. In our tests on 207 iodides, pooled over methods from PBE and r²SCAN to hybrids and G₀W₀, it took 0.2 eV off the gap in the median, and up to 0.5."]}, "notes": ["r²SCAN binds monovalent Cu in halides too weakly against divalent Cu and the metal, by 0.3 to 0.5 eV for each Cu atom in our tests against measurement. So it makes the real CuCl, CuBr and CuI unstable, and halides with less Cu too stable.", "The dispersion term of r²SCAN+D4 can change abruptly with an atom's number of neighbours. As we scaled measured crystals' cells, this put steps of up to 5 meV per atom in the energies of some with Cs. We didn't check this crystal or its elements' references for such a step. One could make its cell and energy wrong."], "values": {"volume_Å3_per_atom": 42.54, "density_g_per_cm3": 4.53, "formation_energy_eV_per_atom": -1.147, "band_gap_eV": 2.95, "least_direct_gap_eV": 2.95, "magnetic_order": "none"}, "structure": {"cell": {"a": 10.202, "b": 11.665, "c": 14.299}, "sites": [["Cs", "4c", 0.0902, 0.25, 0.0499], ["Cs", "8d", 0.0517, 0.5114, 0.3232], ["Cu", "4c", 0.2115, 0.25, 0.4565], ["Cu", "4c", 0.2425, 0.25, 0.6272], ["I", "4c", 0.1608, 0.25, 0.7926], ["I", "4c", 0.2943, 0.25, 0.2869], ["I", "4c", 0.4627, 0.25, 0.0124], ["I", "8d", 0.1933, 0.5603, 0.0505]], "relaxed_in": "r²SCAN+D4", "starting_structure": "a measured one from the Crystallography Open Database", "before_relaxation": {"space_group": "Pnma", "cell": {"a": 10.174, "b": 11.653, "c": 14.362}, "sites": [["Cs", "4c", 0.0948, 0.25, 0.0506], ["Cs", "8d", 0.0524, 0.5103, 0.3217], ["Cu", "4c", 0.2125, 0.25, 0.4527], ["Cu", "4c", 0.2409, 0.25, 0.6299], ["I", "4c", 0.1574, 0.25, 0.7931], ["I", "4c", 0.3012, 0.25, 0.2837], ["I", "4c", 0.4682, 0.25, 0.0108], ["I", "8d", 0.1918, 0.5609, 0.0516]]}}, "measured": ["Measured at an unlisted temperature: a = 10.174 Å, b = 11.653 Å and c = 14.362 Å (Jiang et al., RSC Advances, 2023; COD 7246300). The relaxed volume is 0.1% smaller. In the measured cell, the relaxed fractional coordinates put every atom within 0.09 Å of its measured place. One Cu atom's nearest Cu in the measured crystal lies at 2.56 Å, and in the relaxed one those two lie 2.46 Å apart. Either the calculation or the measurement may be at fault, since published coordinates are often much less sure than the cell."], "notes_on_the_results": {"notes": ["Relaxed Cs₃Cu₂I₅: space group Pnma, 40 atoms in the primitive cell, 42.54 Å³ per atom, 4.53 g/cm³", "Neighbours: Cs1 has 8 I at 3.75 to 3.98 Å and 1 Cu at 3.86 Å [CsI₈ triangular dodecahedron]. Cs2 has 9 I at 3.88 to 4.32 Å and 2 Cu at 3.95 and 4.15 Å. Cu1 has 1 Cu at 2.46 Å and 4 I (1 at 2.57, 1 at 2.58 and 2 at 2.77 Å) [CuI₄ tetrahedron, angles 105 to 119°]. Cu2 has 1 Cu at 2.46 Å and 4 I (1 at 2.51, 2 at 2.56 and 1 at 3.48 Å) [CuI₄, with angles of 88, 106, 119 and 120°]. I1 has 1 Cu at 2.51 Å and 5 Cs (1 at 3.75, 2 at 3.90 and 2 at 4.07 Å). I2 has 1 Cu at 2.57 Å and 6 Cs at 3.82 to 4.32 Å. I3 has 2 Cu at 2.58 and 3.48 Å (45° apart) and 5 Cs (1 at 3.84, 2 at 3.88 and 2 at 3.96 Å). I4 has 2 Cu at 2.56 and 2.77 Å (55° apart) and 5 Cs at 3.77 to 4.25 Å.", "Formation energy: −1.147 eV per atom, from bcc Cs (space group Im-3m), fcc Cu (space group Fm-3m) and solid I₂ (space group Cmce).", "Magnetism: no moments survive from a start with parallel spins.", "Band gap (r²SCAN+D4): 2.95 eV, direct, at Γ. Spin–orbit coupling, which is left out, may narrow this gap. In our tests on 207 iodides, pooled over methods from PBE and r²SCAN to hybrids and G₀W₀, it took 0.2 eV off the gap in the median, and up to 0.5."]}, "run_times": {"this_calculation": ["The learned potential PET-MAD, first guess at the structure, which DFT may not use (40 atoms): 18 s on 4 vCPUs (AMD EPYC).", "r²SCAN+D4 single point (40 atoms, 8 k-points, spin-polarised): 57 s on 16 vCPUs (Intel Xeon).", "r²SCAN+D4 relaxation, 2 runs (40 atoms): 30 s (24 k-points, 2 steps) and 86 s (8 k-points, 6 steps) on 16 vCPUs.", "r²SCAN+D4 single point with band energies, 2 runs (40 atoms, 8 k-points): 16 s (bands at 5 k-points) and 2.1 min (bands at 42 k-points) on 16 vCPUs.", "Together these used 85 vCPU-minutes."]}}